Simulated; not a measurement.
{"formula": "Pd5AuSn3", "space_group": "P6_3/mcm", "property": "orbital make-up of the electronic states", "method": {"name": "r²SCAN, with Löwdin's projections of the states", "program": "our DFT code", "known_error": "In our tests on 61 crystals, our DFT code and VASP agreed within 0.05 eV on a centre and 1 point on a share nine times in ten, but another choice of orbitals often changes a share by 10 to 60% of itself, and typically moves a centre by 0.1 eV, or by 0.3 for an early metal's d and 0.7 for a metal's p."}, "notes": ["Our DFT code projects the states on free atoms' orbitals, made orthogonal by Löwdin's method, and our own script averages over energy, so counts and shares are approximate.", "A shell's centre is the mean energy of the middle 80% of its filled states, over all its element's atoms, and its marks are the means around their 10% and 90% points. Its count includes its share of the bonds, so a formally empty shell has one too.", "Energies are from the Fermi level, and states are counted down to −12 eV, or −17 for Sn 5s and Sn 5p. A shell may have gaps between its marks, so its centre is a mean and needn't be a level. Weight in a distant band can pull a mark far out, and the centre too.", "Densities of states are of both spins, and are converged to about 5%, except beside narrow peaks and in dips. Those at the Fermi level are averaged over about 0.1 eV, so beside a steep edge they take in its tail.", "The rest of the states lies in shells that aren't named, such as most elements' outer s, or in no orbital, as between the atoms. Most metals' empty p shells aren't projected on, so their neighbours' counts and shares take in part of that weight.", "These states are calculated without spin–orbit coupling, which would split Au 5d and Sn 5p."], "values": {"filled_shells": {"Pd 4d": {"electrons_per_atom": 9.4, "centre_eV": -3.22, "lower_mark_eV": -5.2, "upper_mark_eV": -1.6}, "Au 5d": {"electrons_per_atom": 9.7, "centre_eV": -4.6, "lower_mark_eV": -6.2, "upper_mark_eV": -2.4}, "Sn 5s": {"electrons_per_atom": 1.4, "centre_eV": -8.16, "lower_mark_eV": -9.8, "upper_mark_eV": -2.6}, "Sn 5p": {"electrons_per_atom": 2.7, "centre_eV": -3.84, "lower_mark_eV": -6.6, "upper_mark_eV": -0.6}}, "states_at_the_fermi_level_per_eV_per_atom": 0.28, "mean_states_per_eV_per_atom_in_ranges_from_the_fermi_level": {"−1.5 to 0 eV": 0.44, "−0.3 to 0 eV": 0.42, "0 to 0.3 eV": 0.22, "0 to 1.5 eV": 0.28}, "shares_at_the_fermi_level_percent": {"Pd 4d": 41, "Sn 5p": 39, "Sn 5s": 6, "Au 5d": 3, "the rest": 11}, "states_at_the_fermi_level_per_eV_per_atom_of_its_element": {"Pd 4d": 0.21, "Au 5d": 0.071, "Sn 5s": 0.051, "Sn 5p": 0.33}}, "structure": {"cell": {"a": 7.934, "c": 5.665}, "sites": [["Pd", "4d", "1/3", "2/3", 0], ["Pd", "6g", 0.3027, 0, 0.25], ["Au", "2b", 0, 0, 0], ["Sn", "6g", 0.6339, 0, 0.25]], "relaxed_in": "r²SCAN", "starting_structure": "a calculated one from the Alexandria database"}, "ground_state": {"method": "r²SCAN", "program": "our DFT code", "energy_above_hull_meV_per_atom": 22, "magnetic_order": "none"}, "notes_on_the_results": {"notes": ["Within 1.5 eV of the Fermi level the density of states, per eV and atom and averaged over about 0.1 eV, is highest (0.94) at the lower end of that range. Within 1.5 eV of the Fermi level it is lowest (0.21) at +0.20 eV."]}, "run_times": {"this_property": ["Our DFT code, r²SCAN single point with density of states (18 atoms, 175 k-points, 1,200-point k-mesh for the density of states): 49 s on 16 vCPUs (Intel Xeon)."]}}